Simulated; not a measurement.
{"material": "amorphous SiO₂/largely crystalline HfO₂ with an oxide layer of Gd, at 10.9×10¹⁴ cations/cm²", "family": "thinner and thicker dipole layers between amorphous silica and largely crystalline hafnia", "design": {"dopant": "Gd", "codopant": null, "share": 50, "cations": 12}, "added_cations_1e14_per_cm2": {"Gd": 10.88}, "method": "Learned potentials made this structure. NEP89 quenched the two films, and PET-MAD relaxed them, and then, with every mass set to 25 u, melted the middle of the stack at 5000 K, held it at 3200 K for 4.5 ps, cooled it to 1400 K in 9 ps and then to 100 K, and relaxed it. r²SCAN in VASP at 420 eV (PAW, Γ point, dipole correction) then relaxed it for up to 12 steps, towards 0.12 eV/Å. Atoms tagged 0 stayed where the potentials put them, and those tagged 2 moved as one body. A threshold shift is the vacuum step of a blank, which is the same stack with a layer of HfO₂, less this stack's. The learned potential is poor for open 4f shells, so it melted Y in place of Gd, and only the DFT relaxation tells the two apart. There Gd is trivalent, with its 4f electrons held in the core, so their levels are left out of the gap. Our DFT code has no PAW file of Eu, Gd or Yb with 4f in the core, so VASP calculated these cells. The undoped ones are our DFT code's. The blank's layer has as many cations as this one. What HSE06 adds to the blank is taken from a blank with eight. No cell was tested for whether bonds still join the silica to the hafnia.", "check_against_measurements": "At this dose the method failed its check. With La, Al and Y, mean shifts from the blank were 0.37 V off, where predicting no shift gives 0.29, though the three came out in the measured order. From the stack with no layer, which wasn't the check's zero, they were 0.20 V off. The measured values were interpolated or scaled from other doses, and the other elements and quantities are unchecked at this one. Measured with Gd alone, in other stacks: about −0.35 V from a cap of unknown dose, though +0.11 V without the gate's silicon overlayer (Caraveo-Frescas et al., Applied Physics Letters, 2012).", "limits": "There is no silicon channel, gate metal or fixed charge, and the layer was put at the interface by hand. The potentials have no explicit long-range electrostatics. PET-MAD's energies favour large dipoles more than r²SCAN's do, so it probably exaggerates differences between layers. The slab's free faces can set its gap. The melt's height is fixed by an assumed volume for each oxide, which the added thickness mostly repeats.", "note": "This is one small glass. Its step scatters from glass to glass by 0.6 to 1.2 V, depending on the layer, so only the mean of many is a prediction. A state's shares are of its weight inside VASP's PAW spheres, and another division would give other shares.", "zero_of_the_shifts": "The blank only adds HfO₂ to HfO₂, which should shift nothing, yet its vacuum step lies 0.41 ± 0.05 V from that of the stack with no layer, for an unknown cause. So the zero of these shifts is unsure by about that much, and those from the blank were mostly more negative than the measured ones.", "threshold_shift_of_all_cells_V": {"mean": -0.701, "standard_error": 0.078, "cells": 128, "mean_from_the_stack_with_no_layer": -0.291}, "r2SCAN": {"vacuum_step_hafnia_less_silica_eV": -1.08, "slab_gap_eV": 3.562, "highest_filled_state_shares": {"Si": 0.0, "O": 0.92, "Hf": 0.01, "Gd": 0.07}, "lowest_empty_state_shares": {"Si": 0.0, "O": 0.17, "Hf": 0.83, "Gd": 0.0}, "threshold_shift_V": 0.438, "largest_force_left_eV_per_angstrom": 0.115, "dopants": {"Gd": {"effective_coordination_number": 5.75, "oxygen_bond_angstrom": 2.321, "share_of_its_oxygens_on_Si": 0.6, "share_of_its_oxygens_on_Hf": 0.51}}, "Si_O_Si_bridges": 35, "oxygens_on_one_Si": 26, "O_O_bonds": 0}, "structure_from_the_learned_potentials": {"cell_angstrom": [10.5, 10.5, 31.0], "elements": "Si Si O O Si O Si O Si Si O O O O O O Si O O Si O O Si O O O O O Si O O O O Si O O Si Si O O Si O Si Si O O Si Si O O O O O O Si O O O O O O O Si O O Si O Si Si O O Si O O O O O O Hf O Hf O O O Hf O O O O O O O Hf O O Hf O O O Hf O Hf Hf Hf Hf O Hf O Hf Hf O Hf O O O O O Hf O O Hf Hf O O Hf Hf O O O O O O O O O Hf Hf O O O Hf O Hf Hf Gd O O Gd O O Gd Gd O Gd O O Gd Gd O O O Gd O O Gd O O Gd Gd O O O Gd O", "tags": "010100001110000111011110010011111110011000011100010101100011100111101110222111122111211111221222111121221221211221212112212121111211122211211112111111111111111111111111111111", "positions_angstrom": [[4.026, 0.804, 6.283], [9.624, 9.327, 15.601], [7.85, 9.579, 5.437], [8.835, 0.075, 14.847], [6.425, 9.243, 6.194], [7.815, 1.216, 8.65], [9.622, 6.257, 6.112], [5.628, 2.714, 8.93], [7.368, 8.167, 10.808], [2.818, 2.486, 10.828], [1.516, 5.703, 11.658], [0.784, 2.546, 5.592], [5.471, 4.987, 5.643], [0.204, 5.222, 5.412], [9.85, 6.064, 7.731], [7.756, 6.73, 10.061], [7.168, 2.49, 9.508], [1.911, 10.064, 9.841], [6.724, 6.075, 7.704], [7.09, 5.533, 9.192], [10.489, 4.452, 9.944], [3.703, 3.829, 10.465], [0.578, 4.389, 11.451], [9.876, 7.841, 5.765], [8.093, 5.905, 5.602], [8.872, 7.905, 15.256], [2.8, 4.302, 5.531], [1.184, 4.244, 7.604], [2.053, 5.84, 15.871], [5.815, 8.52, 10.833], [1.504, 6.406, 9.16], [2.3, 2.028, 9.368], [5.527, 8.322, 15.942], [4.723, 4.032, 9.21], [5.64, 5.195, 9.882], [3.598, 0.368, 7.816], [8.024, 10.09, 8.56], [1.723, 7.033, 10.647], [5.944, 5.662, 12.996], [4.524, 2.376, 6.127], [1.084, 0.961, 5.895], [5.212, 10.276, 5.81], [9.383, 9.387, 6.006], [9.706, 3.488, 13.884], [7.975, 8.338, 12.306], [3.608, 1.457, 11.759], [1.238, 4.073, 5.993], [2.177, 0.593, 8.605], [4.113, 4.438, 7.784], [3.9, 3.729, 13.412], [6.049, 7.687, 5.796], [3.203, 7.475, 11.046], [2.629, 0.649, 5.414], [8.131, 9.449, 10.035], [6.023, 7.195, 16.984], [6.734, 9.429, 7.797], [9.28, 9.691, 7.612], [1.032, 0.646, 7.483], [7.808, 4.028, 9.196], [1.527, 3.064, 11.706], [0.613, 8.158, 10.963], [10.432, 10.447, 5.314], [4.257, 4.004, 6.226], [8.704, 4.092, 15.039], [4.852, 6.525, 17.871], [1.038, 9.724, 11.284], [8.778, 2.197, 13.572], [0.467, 5.274, 8.624], [5.635, 0.574, 14.688], [10.274, 0.156, 11.544], [2.089, 9.774, 12.512], [6.55, 6.152, 6.11], [5.556, 9.735, 24.875], [8.021, 8.316, 23.532], [3.006, 9.859, 24.988], [8.914, 7.937, 20.067], [1.643, 1.289, 19.236], [0.225, 1.224, 22.924], [0.782, 3.331, 16.849], [0.029, 9.886, 25.031], [9.857, 1.312, 24.678], [3.357, 9.879, 17.195], [1.392, 9.953, 21.401], [6.239, 0.515, 16.246], [9.624, 4.65, 24.545], [6.548, 4.676, 19.046], [1.818, 1.78, 16.423], [0.236, 8.106, 22.932], [6.509, 5.932, 15.978], [0.318, 4.688, 22.878], [3.117, 6.516, 24.916], [8.045, 4.464, 23.361], [8.018, 2.015, 15.656], [0.621, 2.975, 24.824], [8.49, 6.342, 25.006], [6.777, 9.92, 23.305], [4.302, 2.799, 21.09], [1.54, 3.01, 21.259], [5.465, 4.983, 22.856], [4.926, 0.236, 17.949], [5.585, 1.26, 23.069], [5.241, 8.574, 20.608], [4.26, 8.198, 24.426], [1.95, 2.971, 23.299], [5.82, 1.364, 20.892], [2.773, 8.225, 23.012], [1.662, 9.922, 23.382], [6.868, 3.104, 20.868], [4.312, 1.012, 24.679], [0.367, 1.206, 20.761], [9.47, 2.364, 17.156], [9.682, 7.991, 24.583], [0.43, 6.402, 24.887], [6.239, 2.105, 14.384], [2.851, 4.763, 23.071], [6.27, 10.122, 13.525], [5.838, 1.702, 25.686], [0.134, 4.554, 20.644], [9.808, 10.288, 19.966], [8.708, 2.922, 25.387], [6.986, 6.29, 23.488], [7.949, 3.077, 18.867], [8.096, 0.832, 23.957], [4.475, 0.126, 20.058], [4.38, 4.899, 24.58], [7.926, 6.257, 19.616], [6.81, 10.084, 21.308], [9.467, 9.722, 17.196], [1.21, 8.4, 18.91], [3.536, 2.976, 24.749], [6.985, 3.102, 17.02], [7.508, 7.335, 17.795], [3.874, 4.725, 19.485], [5.609, 6.728, 24.862], [2.79, 1.107, 23.157], [1.744, 6.426, 23.317], [5.426, 4.568, 20.806], [6.976, 1.19, 19.072], [6.068, 4.255, 25.366], [9.597, 2.728, 20.162], [2.931, 2.858, 19.548], [0.778, 9.357, 15.485], [0.323, 8.382, 20.598], [6.898, 2.769, 24.447], [1.205, 10.285, 17.592], [2.866, 4.507, 16.412], [1.329, 4.079, 18.81], [8.368, 0.232, 12.472], [9.051, 4.951, 18.42], [7.138, 2.17, 11.101], [8.075, 9.617, 18.816], [3.086, 8.661, 15.216], [9.891, 4.37, 12.535], [2.701, 6.635, 18.884], [5.421, 8.347, 22.735], [1.128, 6.391, 20.882], [5.09, 4.34, 17.266], [6.551, 7.657, 13.951], [4.391, 8.04, 13.489], [5.906, 9.06, 18.727], [8.918, 5.383, 21.058], [8.804, 5.944, 16.336], [2.422, 6.392, 14.409], [0.633, 3.145, 14.57], [4.186, 9.497, 11.867], [4.336, 2.251, 18.202], [6.333, 6.613, 20.918], [5.943, 3.534, 12.715], [2.604, 2.112, 13.987], [3.609, 7.715, 20.42], [0.498, 5.365, 16.159], [2.396, 7.146, 16.765], [3.749, 6.003, 12.739], [4.02, 0.442, 14.587]]}, "structure_after_r2SCAN": {"cell_angstrom": [10.5, 10.5, 31.0], "elements": "Si Si O O Si O Si O Si Si O O O O O O Si O O Si O O Si O O O O O Si O O O O Si O O Si Si O O Si O Si Si O O Si Si O O O O O O Si O O O O O O O Si O O Si O Si Si O O Si O O O O O O Hf O Hf O O O Hf O O O O O O O Hf O O Hf O O O Hf O Hf Hf Hf Hf O Hf O Hf Hf O Hf O O O O O Hf O O Hf Hf O O Hf Hf O O O O O O O O O Hf Hf O O O Hf O Hf Hf Gd O O Gd O O Gd Gd O Gd O O Gd Gd O O O Gd O O Gd O O Gd Gd O O O Gd O", "tags": "010100001110000111011110010011111110011000011100010101100011100111101110222111122111211111221222111121221221211221212112212121111211122211211112111111111111111111111111111111", "positions_angstrom": [[4.026, 0.804, 6.283], [9.543, 9.192, 15.337], [7.85, 9.579, 5.437], [8.756, -0.071, 14.582], [6.425, 9.243, 6.194], [7.815, 1.216, 8.65], [9.622, 6.257, 6.112], [5.628, 2.714, 8.93], [7.477, 8.079, 10.765], [2.804, 2.499, 10.775], [1.523, 5.725, 11.549], [0.784, 2.546, 5.592], [5.471, 4.987, 5.643], [0.204, 5.222, 5.412], [9.85, 6.064, 7.731], [7.894, 6.666, 10.006], [7.181, 2.497, 9.46], [2.009, 10.059, 9.852], [6.724, 6.075, 7.704], [7.136, 5.513, 9.162], [10.466, 4.445, 9.912], [3.684, 3.854, 10.421], [0.584, 4.418, 11.404], [9.876, 7.841, 5.765], [8.093, 5.905, 5.602], [8.829, 7.751, 15.041], [2.8, 4.302, 5.531], [1.184, 4.244, 7.604], [2.053, 5.721, 15.552], [5.907, 8.327, 10.765], [1.51, 6.419, 9.079], [2.261, 2.051, 9.324], [5.607, 8.317, 15.816], [4.739, 4.042, 9.199], [5.69, 5.176, 9.883], [3.598, 0.368, 7.816], [8.024, 10.09, 8.56], [1.738, 7.05, 10.553], [6.09, 5.689, 12.84], [4.524, 2.376, 6.127], [1.084, 0.961, 5.895], [5.212, 10.276, 5.81], [9.383, 9.387, 6.006], [9.697, 3.446, 13.755], [8.11, 8.293, 12.231], [3.56, 1.425, 11.672], [1.238, 4.073, 5.993], [2.177, 0.593, 8.605], [4.113, 4.438, 7.784], [4.108, 3.703, 13.304], [6.049, 7.687, 5.796], [3.235, 7.485, 10.861], [2.629, 0.649, 5.414], [8.153, 9.444, 10.024], [6.024, 7.192, 16.895], [6.734, 9.429, 7.797], [9.28, 9.691, 7.612], [1.032, 0.646, 7.483], [7.83, 4.005, 9.122], [1.545, 3.109, 11.674], [0.629, 8.169, 10.892], [10.432, 10.447, 5.314], [4.257, 4.004, 6.226], [8.643, 4.008, 14.871], [4.853, 6.403, 17.689], [1.118, 9.698, 11.274], [8.838, 2.12, 13.428], [0.467, 5.274, 8.624], [5.665, 0.491, 14.483], [10.398, 0.192, 11.491], [2.154, 9.627, 12.522], [6.55, 6.152, 6.11], [5.561, 9.512, 24.51], [8.027, 8.093, 23.167], [3.012, 9.636, 24.623], [8.931, 7.814, 19.912], [1.695, 1.126, 18.947], [0.239, 1.008, 22.571], [0.792, 3.218, 16.617], [0.034, 9.664, 24.666], [9.863, 1.089, 24.313], [3.266, 9.723, 16.913], [1.407, 9.749, 21.053], [6.294, 0.397, 16.03], [9.63, 4.427, 24.18], [6.631, 4.553, 18.812], [1.852, 1.7, 16.193], [0.254, 7.901, 22.587], [6.504, 5.904, 15.843], [0.339, 4.439, 22.54], [3.123, 6.293, 24.551], [8.051, 4.241, 22.996], [8.053, 1.852, 15.482], [0.626, 2.752, 24.46], [8.496, 6.119, 24.641], [6.783, 9.697, 22.94], [4.324, 2.589, 20.752], [1.564, 2.823, 20.908], [5.476, 4.729, 22.524], [4.877, -0.006, 17.587], [5.591, 1.037, 22.704], [5.142, 8.42, 20.282], [4.266, 7.976, 24.061], [1.956, 2.748, 22.934], [5.826, 1.166, 20.544], [2.779, 8.002, 22.647], [1.668, 9.699, 23.017], [6.876, 2.907, 20.578], [4.318, 0.789, 24.314], [0.409, 1.029, 20.438], [9.507, 2.22, 16.94], [9.688, 7.768, 24.218], [0.436, 6.179, 24.522], [6.318, 1.997, 14.228], [2.856, 4.541, 22.706], [6.214, 10.064, 13.263], [5.844, 1.48, 25.322], [0.099, 4.38, 20.32], [9.97, 10.12, 19.494], [8.714, 2.699, 25.022], [6.992, 6.068, 23.124], [7.96, 2.91, 18.647], [8.102, 0.609, 23.592], [4.493, -0.117, 19.734], [4.386, 4.676, 24.215], [7.966, 6.114, 19.484], [6.833, 9.889, 20.941], [9.363, 9.604, 16.911], [1.135, 8.112, 18.553], [3.542, 2.753, 24.384], [7.046, 2.983, 16.816], [7.555, 7.191, 17.684], [3.948, 4.499, 19.134], [5.614, 6.505, 24.498], [2.796, 0.884, 22.792], [1.749, 6.203, 22.953], [5.442, 4.368, 20.495], [7.014, 1.033, 18.802], [6.074, 4.032, 25.002], [9.607, 2.538, 19.916], [2.969, 2.676, 19.224], [0.676, 9.237, 15.203], [0.362, 8.166, 20.292], [6.903, 2.546, 24.082], [1.093, 10.103, 17.398], [2.874, 4.384, 16.096], [1.382, 3.94, 18.527], [8.386, 0.196, 12.259], [9.185, 4.807, 18.378], [7.189, 2.154, 11.041], [8.054, 9.451, 18.61], [2.892, 8.642, 14.83], [9.868, 4.398, 12.455], [2.654, 6.372, 18.521], [5.37, 8.219, 22.36], [1.149, 6.183, 20.605], [5.146, 4.262, 16.971], [6.602, 7.62, 13.847], [4.403, 7.963, 13.311], [5.841, 8.789, 18.377], [8.977, 5.311, 20.923], [8.804, 5.84, 16.196], [2.351, 6.219, 14.063], [0.625, 3.111, 14.425], [4.275, 9.467, 11.692], [4.366, 1.997, 17.919], [6.36, 6.392, 20.743], [6.191, 3.56, 12.671], [2.699, 2.16, 13.917], [3.556, 7.51, 20.076], [0.512, 5.271, 15.974], [2.45, 7.037, 16.405], [3.872, 5.938, 12.492], [4.052, 0.413, 14.459]]}, "run_times": ["melt and quench of 2 cells with the learned potential PET-MAD, 64 runs (174 atoms): 2,160 to 6,438 s each on 4 vCPUs (AMD EPYC, Intel Xeon).", "r²SCAN relaxation in VASP, 128 runs (174 atoms): 1,332 to 7,507 s each on 16 vCPUs (AMD EPYC, Intel Xeon).", "HSE06 single point in VASP, 4 runs (174 atoms): 1,498 to 1,744 s each on 16 vCPUs (AMD EPYC)."]}